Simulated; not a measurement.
{"property": "binding of a point defect to a dislocation", "host": "GaAs", "host_structure": "zinc-blende", "dislocation": "30° Shockley partial", "burgers_vector": "1/6⟨112⟩, 2.31 Å long", "line": "⟨110⟩", "glide_plane": "{111}", "core": "As core", "form": "glide set, with its core atoms paired along the line", "defect": "S in place of As", "series": ["Substitutes for As, and its vacancy, at the 30° Shockley partial (As core) in GaAs, by defect", "S in place of As at the dislocations of GaAs, by dislocation"], "definition": "The defect's energy in the perfect crystal less that at its best place found at the core, each over the same cell without it, so that a positive value means attraction. The defect is defined by the atoms added and removed, and may take any shape. The main value has the Fermi level at the middle of each method's own gap, and on each side the charge that HSE06 makes stable there, among those found. The cores' own bands keep their filling.", "cell": "A periodic cell of 576 atoms, 16.0 Å long along the line, has two straight dislocations of opposite sign, joined by a ribbon of intrinsic stacking fault. Each lies 19 Å from the nearest other, and the cell was strained to cancel its mean stress, except along the line. The two cores are chemically unlike, and can carry opposite charges, which shifts each one's electrostatic potential. One dislocation takes the defect.", "method": "Plane-wave PAW DFT in our DFT code, at 0 K, with no vibrations or spin–orbit coupling. Every run has a cutoff of 330 eV (the middle of its fade, and below the program's default for many elements), with our DFT code's larger frozen core for As, and Gaussian smearing of 0.01 eV. r²SCAN relaxed the structures, at its own lattice. The values in HSE06 and a dielectric-dependent r²SCAN hybrid (8.6% exact exchange, which is 1/ε∞ in r²SCAN) are single points on those. Each supercell's energy follows our DFT code's search for lower electronic states, magnetic ones included. The reference is a perfect supercell of 576 atoms with the same length along the line. Forces are under 0.02 eV/Å, at the k-point (¼, ¼, ¼). Charged cells have Kumagai and Oba's correction, with r²SCAN's static permittivity (a mean of 13.7), and the two cells are aligned by the potential at the atoms farthest from the cores. A charge counts only where our own test finds its carriers bound to the defect, and not spread through the cell or along a core. A carrier that only a hybrid's own relaxation would trap is missed.", "search": "At the core the learned potential PET-MAD made 62 relaxations, from unlike sites and from random leaps. At each charge of the main search another learned potential relaxed 40 starts. DFT relaxed 29 structures: the lowest of those and some sites picked for their strain or bonding, and at other charges its own lowest and some with a bond opened. The perfect crystal was searched likewise, with 3 in DFT.", "known_errors": "This kind of calculation missed its small check against measurements. In Si, r²SCAN binds neutral O 44% and neutral B 90% more strongly than measured, and neutral Au 53% more weakly, though measurements average over sites. A weaker check of sites, mostly against images of nitride alloys, passed with 9 of 10: in eight cases in GaN, AlN and diamond (four from one experiment) r²SCAN puts the solute on the observed side of the core, as its size alone would, and in GaN it picks the dislocation that gathers more Al, but not the one that gathers more Mg. Binding energies in other hosts, and the charge levels, are unchecked. In 15 repeats, a cell with 1.8 times the atoms changed r²SCAN's binding by 0.025 eV (3%) on average, and by up to 0.08 eV (20%) for a charged dopant in GaAs. In 5, a longer line changed it by 0.016 eV (1%) on average. In 29 random cases, two searches from different seeds, one twice as wide and neither with exchanges of atoms, gave main values within 0.05 eV in 25. For a vacancy and an interstitial in SiC they differed by 0.6 and 0.7 eV (19 and 66%). In 6 cases the energy at some charge differed by over 0.1 eV, so the other charges and the levels are less sure. On 67 bindings in 14 semiconductors, r²SCAN in VASP differed by 0.024 eV (2%) on average, and at most by 0.18 eV (43%), for Cu in InP. That leaves out five in which VASP ended in another spin state, and those in which it gave no value. In 58 tests of r²SCAN, PBEsol and RPBE on small cells, these settings gave forces within 0.5% of those at 600 eV with the default cores.", "doubts": ["A charged defect's binding here includes the electrostatic potential of a charged line, which depends on the distance to the other core, and in a real crystal on its screening."], "charge": {"at_the_core": -1, "in_the_perfect_crystal": 1}, "binding_energy_eV": {"r²SCAN": 0.91, "HSE06": 0.81, "dielectric-dependent r²SCAN hybrid": 0.95}, "agreement": "All find attraction. They span 0.14 eV, or 16% of their mean size.", "by_charge": {"+1": {"r²SCAN at the core": "4 Ga at 2.40–2.48 Å, 0.0 μB", "r²SCAN in the perfect crystal": "4 Ga at 2.49 Å, 0.0 μB", "binding_eV": {"r²SCAN": 0.1, "HSE06": 0.1}}, "0": {"r²SCAN at the core": "4 Ga at 2.40–2.54 Å, 1.0 μB, and metastable, as freeing carriers to a band gains 0.53 eV", "r²SCAN in the perfect crystal": "leaves electrons in a band"}, "−1": {"r²SCAN at the core": "3 Ga at 2.33–2.34 Å, 0.0 μB", "r²SCAN in the perfect crystal": "leaves electrons in a band"}, "−2": {"r²SCAN at the core": "3 Ga at 2.33–2.35 Å, 1.0 μB, but not stable while the clean core is neutral, so the core itself may hold these carriers", "r²SCAN in the perfect crystal": "not calculated"}, "−3": {"r²SCAN at the core": "3 Ga at 2.33–2.36 Å, 0.0 μB, but not stable while the clean core is neutral, so the core itself may hold these carriers", "r²SCAN in the perfect crystal": "not calculated"}}, "charge_levels": {"about": "Transitions between the charges that count, in eV above the perfect crystal's valence edge, so with no shallow, hydrogen-like ones. HSE06 has only the charges that r²SCAN makes stable, or nearly so, in or near its gap, at the core or in the crystal. The core's are given only within the window in which the clean core stays neutral, as judged by the clean array's bands and by opening a bond to trap two carriers.", "r²SCAN": {"crystal's_gap": 0.96, "in_the_perfect_crystal": "none found", "window": [0.1, 0.65], "at_the_core": "none found", "binding_eV_with_the_Fermi_level_at_the_window's_ends": [0.16, 1.26]}, "HSE06": {"crystal's_gap": 1.36, "in_the_perfect_crystal": "none found", "window": [0.12, 0.93], "at_the_core": {"+1/−1": 0.33}, "binding_eV_with_the_Fermi_level_at_the_window's_ends": [0.1, 1.31]}}, "by_place": {"about": "r²SCAN's binding at each unlike place that it relaxed, with the charge +1 there and in the perfect crystal. It leaves out 3 where the defect didn't hold that charge or the other dislocation changed, which may be lower.", "columns": ["x from the core's middle (Å)", "y", "the clean site's volume (% over the crystal's)", "nearest atoms", "binding (eV)"], "rows": [[1.0, -4.3, -4.8, "4 Ga at 2.40–2.48 Å", 0.1], [-3.6, -0.8, -3.7, "4 Ga at 2.40–2.53 Å", 0.05], [3.2, -0.8, -4.0, "4 Ga at 2.41–2.51 Å", 0.01], [9.7, 9.0, 0.1, "4 Ga at 2.48–2.50 Å", -0.01, "between the dislocations"], [-2.0, 2.4, 6.4, "4 Ga at 2.50–2.64 Å", -0.21]]}, "structures_in_r²SCAN": {"about": "Of the main states. Atoms are given in Å from the guest, with z along the line, and at the core y normal to {111}. The crystal's nearest neighbours are 2.45 Å apart. A Löwdin charge depends on its basis, and suits only a comparison of the two places.", "clean_core": {"period_ang": 8.02, "in_8.02_ang_of_line": {"rings_of_3_4_5_or_7_atoms": {"5": 3}, "atoms_without_their_four_usual_neighbours": {"As bonded to 1 As and 3 Ga": 2}}, "shortest_and_longest_bonds_ang": {"Ga–As": [2.4, 2.56], "As–As": [2.53, 2.53]}, "least_and_greatest_bond_angle_deg": [91, 124]}, "at_the_core": {"ang_from_the_core's_middle": 1.0, "side": "the extra half-plane's (compressed)", "clean_site's_Voronoi_volume_percent_over_the_crystal's": 5.3, "clean_site's_neighbours": {"As": 1, "Ga": 3}, "electron's_potential_energy_at_the_clean_site_over_the_far_atoms'_eV": -0.57, "nearest_atoms": "3 Ga at 2.33–2.34 Å", "ang_off_its_site": 0.62, "host_atoms_that_moved_over_0.3_bonds": 1, "Lowdin_charge_e": -0.21, "moment_added_to_the_cell_muB": 0.0, "charge_correction_eV": 0.05, "atoms": ["S 0.00 0.00 0.00", "Ga 0.01 -2.32 0.12", "Ga 2.11 0.98 -0.26", "Ga -2.05 1.00 0.52", "As -3.21 0.18 -1.52", "As 3.21 0.17 1.81", "As 1.12 -3.08 -1.94", "As -2.28 -3.11 0.31", "As 1.12 -3.08 2.15", "As 1.84 3.39 -0.69", "As -1.73 3.43 0.91", "As 3.26 0.17 -2.27", "As -3.18 0.17 2.53", "Ga -1.96 0.98 -3.49", "Ga -3.38 -2.28 -1.67"]}, "in_the_perfect_crystal": {"nearest_atoms": "4 Ga at 2.49 Å", "ang_off_its_site": 0.0, "host_atoms_that_moved_over_0.3_bonds": 0, "Lowdin_charge_e": -0.1, "moment_added_to_the_cell_muB": 0.0, "charge_correction_eV": 0.06, "atoms": ["S 0.00 0.00 0.00", "Ga 2.34 0.83 0.00", "Ga -1.17 0.83 2.03", "Ga 0.00 -2.49 0.00", "Ga -1.17 0.83 -2.03", "As -1.15 3.27 1.99", "As -1.15 3.27 -1.99", "As 2.29 3.27 0.00", "As -3.47 -0.01 1.99", "As -3.47 -0.01 -1.99", "As 3.45 -0.01 -2.01", "As 3.45 -0.01 2.01", "As 1.16 -3.25 2.01", "As 1.16 -3.25 -2.01", "As -2.32 -3.25 0.00", "As 0.01 -0.01 4.00", "As 0.01 -0.01 -4.00"]}}, "run_times": ["r²SCAN relaxation of the host alone in the dipole's cell, with a search for lower electronic states, in our DFT code (576 atoms): 48 s on one H200.", "a search of a defect's sites and shapes, with the learned potential PET-MAD, 2 runs (576 atoms): 141 to 282 s each on 16 vCPUs (AMD EPYC).", "r²SCAN relaxation of the defect in the dipole's cell, with a search for lower electronic states, in our DFT code, 17 runs (576 atoms): 42 to 94 s each on one H200.", "relaxations with a learned potential, and not DFT, 8 runs (576 atoms): 4 to 23 s each on one shared H100.", "r²SCAN relaxation of the defect in the dipole's cell, with a search for lower electronic states, in our DFT code, 12 runs (576 atoms): 49 to 120 s each on one H100.", "r²SCAN relaxation of the host after the guest has left, in the dipole's cell, with a search for lower electronic states, in our DFT code, 5 runs (576 atoms): 49 to 71 s each on one H100.", "r²SCAN relaxation of the host after the guest has left, in the dipole's cell, with a search for lower electronic states, in our DFT code (576 atoms): 63 s on one H200.", "HSE06 single point of the defect in the dipole's cell, with a search for lower electronic states, in our DFT code, 2 runs (576 atoms): 88 to 92 s each on one H200.", "HSE06 single point of the host alone in the dipole's cell, with a search for lower electronic states, in our DFT code (576 atoms): 93 s on one H100.", "HSE06 single point of the defect in the dipole's cell, with a search for lower electronic states, in our DFT code (576 atoms): 109 s on one H100.", "r²SCAN relaxation of carriers that the clean core traps, in the dipole's cell, with a search for lower electronic states, in our DFT code (576 atoms): 52 s on one H200.", "r²SCAN relaxation of carriers that the clean core traps, in the dipole's cell, with a search for lower electronic states, in our DFT code (576 atoms): 54 s on one H100.", "HSE06 single point of carriers that the clean core traps, in the dipole's cell, with a search for lower electronic states, in our DFT code (576 atoms): 89 s on one H200.", "dielectric-dependent r²SCAN hybrid single point of the defect in the dipole's cell, with a search for lower electronic states, in our DFT code (576 atoms): 117 s on one H200.", "dielectric-dependent r²SCAN hybrid single point of the host alone in the dipole's cell, with a search for lower electronic states, in our DFT code (576 atoms): 113 s on one H200.", "r²SCAN relaxation of the host alone in the perfect supercell, with a search for lower electronic states, in our DFT code (576 atoms): 41 s on one H100.", "r²SCAN relaxation of the defect in the perfect supercell, with a search for lower electronic states, in our DFT code, 3 runs (576 atoms): 45 to 90 s each on one H200.", "HSE06 single point of the defect in the perfect supercell, with a search for lower electronic states, in our DFT code (576 atoms): 91 s on one H200.", "HSE06 single point of the host alone in the perfect supercell, with a search for lower electronic states, in our DFT code (576 atoms): 87 s on one H200.", "dielectric-dependent r²SCAN hybrid single point of the defect in the perfect supercell, with a search for lower electronic states, in our DFT code (576 atoms): 111 s on one H200.", "dielectric-dependent r²SCAN hybrid single point of the host alone in the perfect supercell, with a search for lower electronic states, in our DFT code (576 atoms): 114 s on one H200."]}